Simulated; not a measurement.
{"formula": "Ti2Ir2Cu2GaAl", "space_group": "P-4m2", "property": "Mössbauer parameters", "of": {"nucleus": "193Ir"}, "method": {"name": "r²SCAN", "program": "dft", "known_error": "These runs use's own PAW data, which differ from the ground state's."}, "notes": ["Spin–orbit coupling is left out, which can move the gradients at and beside Ir. In our tests it moved some heavy elements' by next to nothing, and Bi's in Bi₂Se₃ by over half."], "structure": {"cell": {"a": 4.278, "c": 6.091}, "sites": [["Ti", "1a", 0, 0, 0], ["Ti", "1c", 0.5, 0.5, 0.5], ["Ir", "2g", 0, 0.5, 0.2546], ["Cu", "2g", 0, 0.5, 0.749], ["Ga", "1b", 0.5, 0.5, 0], ["Al", "1d", 0, 0, 0.5]], "relaxed_in": "r²SCAN", "starting_structure": "a calculated one from the Open Quantum Materials Database"}, "values": {"sites": {"Ir": {"isomer_shift_mm_per_s": 1.28, "quadrupole_splitting_mm_per_s": -0.04, "Vzz_1e21_V_per_m2": -0.26, "asymmetry": 0.12, "Vzz_axis": "along c"}}}, "ground_state": {"method": "r²SCAN", "program": "dft", "energy_above_hull_meV_per_atom": 47, "magnetic_order": "none"}, "notes_on_the_results": {"notes": ["The parameters are for atoms at rest. Velocities are for the γ ray of 73 keV. The splitting has the sign of eQVzz, for the ground level's tabulated quadrupole moment Q of +751 mb (Stone, IAEA, INDC(NDS)-0833, 2021).", "At Ir, a coarser mesh of k-points changes the quadrupole splitting by 0.01 mm/s.", "By Löwdin's projections in the DFT code, Ir's d orbitals hold 8.11 electrons, and dxy + dx²−y² − (dxz + dyz)/2 − dz² is 0.00, with z along the axis of Vzz. These counts move charge from anions to cations, so they compare only between sites with like neighbours, and to about 0.03 electron. A positive imbalance makes Vzz more positive, but uneven p orbitals, which aren't counted, often outweigh it.", "The isomer shift is against Ir metal, from the density at the nucleus by a straight line that is fitted to the measured shifts of 7 sites. So few sites make the known error itself unsure, and five of them are complex ions, which we calculated in salts of our own choice."]}, "run_times": {"this_property": ["r²SCAN single point with electric field gradients (8 atoms, 3,528 k-points): 2.6 min on 4 vCPUs (Intel Xeon).", "r²SCAN single point with electric field gradients on a coarser k-mesh as a check (8 atoms, 1,694 k-points): 61 s on 4 vCPUs (Intel Xeon).", "r²SCAN single point (8 atoms, 768 k-points): 37 s on 4 vCPUs (AMD EPYC).", "Together these used 17 vCPU-minutes."]}}